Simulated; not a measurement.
{"property": "capture of carriers at a defect's level", "host": "monoclinic ZrO₂", "formula": "ZrO2", "space_group": "P2_1/c", "defect": "Pt on a site of Zr", "symbol": "Pt_Zr", "level": "(+1/0)", "series": ["Capture at the levels of Pt_Zr in monoclinic ZrO₂", "Capture at the (+1/0) level of Pt_Zr in monoclinic ZrO₂, alone and with a neighbouring defect", "Capture at the (+1/0) level of defects on a site of Zr in monoclinic ZrO₂", "Capture at the (+1/0) level of Pt on a cation's site, in several hosts"], "method": "Every value is calculated by DFT, and not measured, in our plane-wave PAW DFT code. Each is under its method's name: the screened hybrid HSE06; DD-r²SCAN, which is r²SCAN with a share of 1/ε∞ = 0.206 of unscreened exact exchange; the middle-range hybrid HISS; or plain r²SCAN, whose gap is too narrow. The cell has 144 sites, on r²SCAN's lattice, with one mean-value k-point and smooth cutoffs centred on 510 eV (HSE06 and HISS) and 570 eV (DD-r²SCAN and r²SCAN). Each charge's start came from a search of many sites, shapes and spins in r²SCAN and HSE06. HSE06 relaxed those starts. To find two states that a downhill path joins, one charge's structure is then given the other charge and relaxed. Each method relaxed both states at those spins, and followed each along the line through the minima, with closed shells kept unpolarised. Lower electronic states were searched for at both minima's structures, and not at the other points. The points take a looser SCF tolerance than the default, which moved a test's energy by under 0.2 meV. Where the carrier leaves its orbital on the defect, the difference of the two curves is extended as a straight line. Levels have Kumagai and Oba's correction (Phys. Rev. B 89, 195205), and count from that method's own band edges. The ions beyond the cell are added, as a second vibration that a point charge displaces, to the relaxation energies, Huang–Rhys factors, light, barriers and cross-sections. Cross-sections follow Alkauskas, Yan and Van de Walle (Phys. Rev. B 90, 075202), on each method's anharmonic curves. All take HSE06's electron–phonon coupling with the bands within 26 meV of the edge, uncorrected for the cell's charge, and a point charge's Sommerfeld factor at HSE06's harmonic mean mass. That analysis is by our own code. There is no spin–orbit coupling, dispersion term, vibrational entropy or narrowing of the gap by vibrations.", "lab_check": {"result": "This kind missed most of the marks that were set before it was compared with measurements. Only its levels passed. The figures are HSE06's, mostly for Si, Ge and GaN, and no gate oxide or silicon nitride was checked.", "levels": "Passed in HSE06 and DD-r²SCAN, and missed in the other two. 55 of 57 were found, and missed by 0.13 eV on average (10% of the gap), and by up to 0.67. DD-r²SCAN's missed by 0.13, HISS's by 0.18 and r²SCAN's by 0.28. Differences within a host missed by 0.14 eV, which is 90% of their mean size, though those over 0.2 eV had the right sign in 93% of pairs. The only three in oxides (Ga₂O₃ and ZnO) were all about 0.4 eV too shallow (34 to 71% of their depth). HSE06's gaps of GaN and AlN are 8% too narrow, and the other hybrids' 5 to 16% too wide. Oxides' gaps may be further off.", "relaxation_energies": "Missed. 20 were too large by 0.17 eV on average (53% of the measured mean), as an offset and not a factor, and the other hybrids' were larger still. In GaN about 0.07 eV of that comes from how the measured ones are defined. Changes within a host were good to 28%, and those over 0.1 eV had the right sign in 96% of pairs. Ten phonon energies were 37% too low, largely as they leave out the ions beyond the cell.", "light": "Missed. All 16 energies were too low, by 0.45 eV on average (17%; DD-r²SCAN's missed by 12% and HISS's by 11%) and by up to 1.3 in ZnO, though changes over 0.2 eV within a host all had the right sign. Ten widths in GaN were within 11% on average, but their order was unreliable.", "cross_sections": "Missed badly. 30 of 44 got a value. The 16 that release under three times their relaxation energy were off by a median factor of 10, and by up to 10⁵. The other 14 were off by a median factor of about 6,000, and by up to 10¹⁰ or more, nearly all too low, as were all 7 at attractive centres.", "barriers": "Missed. The cross-sections' own had a value for only 11, which missed by 0.02 eV on average, or as much as their size. Of the 16 classical barriers on the curves, 8 were under 0.1 eV, and the rest were 0.12 to 2.3 eV. So a high barrier or a small cross-section here doesn't show that the real capture is slow."}, "known_error": "A random sample, of 69 levels of 25 defects, was repeated in HSE06 in a cell about twice as large, at one k-point. In gaps over 2 eV the levels moved by 0.3% of the gap on average, the relaxation energies by 1.5% of their mean and the barriers by 5% of theirs. In narrower gaps those were 1.3%, 7% and 27%, the last mostly in a few cases. Cross-sections typically moved under twofold, but at worst by over 10⁵ (in Ge). By the later, fuller set of those repeats, about one in nine distances between the minima, and one in seven Huang–Rhys factors, moved by 10% or more. Searching 26 crossings in all coordinates changed their barriers by about 20% of their mean, and lowered 5 by over 0.1 eV. In a small cell, VASP's HSE06 repeated 172 sums of the two relaxation energies to 0.3% of their mean in the wider gaps, and to 0.5% in the narrower. In one more it ended in another electronic state, and was 55% higher. A barrier that rests on an extended curve is rough. Searching 47 defects again, with three times the random moves, found a state that was over 0.1 eV lower at 5 of their 154 stable charges (3%), all in oxides.", "definitions": "Q is the mass-weighted distance along the straight line from the higher charge's minimum (x = 0) to the lower's (x = 1). A charge's relaxation energy is its energy at the other's structure above its own minimum. Its phonon energy is from the cell's curvature along Q about that minimum, and its Huang–Rhys factor counts the phonons in its relaxation. A barrier on the curves is the least classical energy at which the two states meet, with the carrier at its band's edge. Tunnelling or a crossing off the line can make a real activation energy far lower, and a repulsive centre's field adds to it. Marcus's is (released − λ)²/4λ, for the mean relaxation energy λ, where the two are within twofold. A capture is inverted if it releases more than the final charge's relaxation energy. Light's energies are vertical ones, between the level and that band's edge. They're given where they lie in the gap and both charges keep the carrier on the defect, and don't show that it glows. A width is at half height, for a Gaussian. It takes one vibration along the line for all those in the cell, and so is narrower than they would give wherever soft and stiff ones both take part. A cross-section is for direct capture by many phonons alone, into one final structure, and is the coefficient over √(3kT/m), with the density-of-states mass. It leaves out capture through excited or hydrogen-like states, other vibrations, Auger capture and light, so a real one can be far larger. The carrier is taken to be in its band, though many oxides trap holes by themselves. A host's atom between the sites, with an empty site beside it, has sometimes just swung aside by about 1 Å, with its bonds whole. A small v is a vacancy.", "notes_with_values_in_HSE06_unless_they_name_another_method": ["In this host HSE06 traps a hole with no defect, about 0.18 eV from its band's edge. So a defect binds one only by as much as its level is deeper than that.", "Some of these results are doubtful; see the notes after them."], "band_gap_eV": {"HSE06": 5.29, "DD-r²SCAN": 6.01, "HISS": 6.14, "r²SCAN": 4.15}, "level_above_valence_band_eV": {"HSE06": 0.89, "DD-r²SCAN": 1.23, "HISS": 1.29, "r²SCAN": 0.38}, "distance_between_the_minima_u½Å": {"HSE06": 2.13, "DD-r²SCAN": 2.31, "HISS": 2.6, "r²SCAN": 1.45}, "longest_move_of_an_atom_Å": {"HSE06": 0.15, "DD-r²SCAN": 0.16, "HISS": 0.18, "r²SCAN": 0.09}, "part_of_each_relaxation_energy_from_ions_beyond_the_cell_eV": 0.27, "states": [{"charge": 1, "net_spin_μB": 1, "structure_in_HSE06": "One Pt lies 0.32 Å from a 7-fold site of Zr, with 6 O at 1.92 to 2.10 Å.", "relaxation_is_a_rough_one_from_an_extended_curve_in": "r²SCAN", "relaxation_energy_eV": {"HSE06": 0.87, "DD-r²SCAN": 0.93, "HISS": 1.11, "r²SCAN": 0.62}, "phonon_energy_meV": {"HSE06": 35, "DD-r²SCAN": 34, "HISS": 32, "r²SCAN": 40}, "Huang_Rhys_factor": {"HSE06": 20.0, "DD-r²SCAN": 23.0, "HISS": 29.0, "r²SCAN": 12.0}}, {"charge": 0, "net_spin_μB": 0, "structure_in_HSE06": "One Pt lies 0.31 Å from a 7-fold site of Zr, with 6 O at 1.96 to 2.13 Å.", "relaxation_energy_eV": {"HSE06": 1.0, "DD-r²SCAN": 1.05, "HISS": 1.15, "r²SCAN": 0.74}, "phonon_energy_meV": {"HSE06": 39, "DD-r²SCAN": 38, "HISS": 36, "r²SCAN": 44}, "Huang_Rhys_factor": {"HSE06": 22.0, "DD-r²SCAN": 24.0, "HISS": 28.0, "r²SCAN": 14.0}}], "electron_capture": {"reaction": "Pt_Zr(+1) + e⁻ → Pt_Zr(0)", "centre": "attractive", "energy_released_eV": {"HSE06": 4.4, "DD-r²SCAN": 4.78, "HISS": 4.85, "r²SCAN": 3.77}, "barrier_on_the_curves_eV": {"HSE06": "over 2.5", "DD-r²SCAN": "over 2.5", "HISS": "over 2.5", "r²SCAN": "over 2.5"}, "Marcus's_barrier_eV": {"HSE06": "over 2.5", "DD-r²SCAN": "over 2.5", "HISS": "over 2.5", "r²SCAN": "over 2.5"}, "emitted_light_eV": {"HSE06": 3.4, "DD-r²SCAN": 3.72, "HISS": 3.7, "r²SCAN": 3.03}, "its_width_at_0_K_eV": {"HSE06": 0.52, "DD-r²SCAN": 0.52, "HISS": 0.52, "r²SCAN": 0.5}, "absorbed_light_that_frees_the_carrier_eV": {"HSE06": 5.27, "DD-r²SCAN": 5.7, "HISS": 5.96}, "doubts_on_the_cross_section": "In HSE06 the capture releases over three times its relaxation energy, where one vibration gives far too little, and other routes usually take over. An attractive centre often captures much faster through its hydrogen-like states.", "direct_multiphonon_cross_section_at_300_K_cm²": {"HSE06": "under 1e-24", "DD-r²SCAN": "under 1e-24", "HISS": "under 1e-24", "r²SCAN": "under 1e-24"}, "in_HSE06": {"coupling_eV_per_u½Å": 0.0095, "coupling_taken_at": "Pt_Zr(0)", "Sommerfeld_factor_at_300_K": 9.7}}, "hole_capture": {"reaction": "Pt_Zr(0) + h⁺ → Pt_Zr(+1)", "centre": "neutral", "energy_released_eV": {"HSE06": 0.89, "DD-r²SCAN": 1.23, "HISS": 1.29, "r²SCAN": 0.38}, "barrier_rests_on_an_extended_curve_in": "DD-r²SCAN, HISS and r²SCAN", "barrier_on_the_curves_eV": {"HSE06": 0.0, "DD-r²SCAN": 0.04, "HISS": 0.01, "r²SCAN": 0.03}, "Marcus's_barrier_eV": {"HSE06": 0.0, "DD-r²SCAN": 0.01, "HISS": 0.01, "r²SCAN": 0.03}, "emitted_light_eV": {"DD-r²SCAN": 0.31, "HISS": 0.18}, "absorbed_light_that_frees_the_carrier_eV": {"HSE06": 1.89, "DD-r²SCAN": 2.29, "HISS": 2.44, "r²SCAN": 1.12}, "doubts_on_the_cross_section": "A value over 1.3e-14 cm² passes what s-wave scattering allows at 300 K, so it only shows that the capture is very fast.", "direct_multiphonon_cross_section_at_300_K_cm²": {"HSE06": 2.4e-14, "DD-r²SCAN": 1.2e-14, "HISS": 2.6e-14, "r²SCAN": 4.6e-15}, "its_range_among_the_hybrids_in_decades": 0.3, "in_HSE06": {"coupling_eV_per_u½Å": 0.033, "coupling_taken_at": "Pt_Zr(+1)", "Sommerfeld_factor_at_300_K": 1.0, "coefficient_at_300_K_cm³_per_s": 1.5e-07, "cross_section_cm²": {"150 K": 3.6e-14, "450 K": 1.8e-14}, "its_activation_energy_near_300_K_eV": -0.02}}, "agreement_between_methods": {"the_level_lies": {"in the gap's lower half": "HSE06, DD-r²SCAN, HISS and r²SCAN"}, "the_lower_barrier_on_the_curves_is": {"the hole's": "HSE06, DD-r²SCAN, HISS and r²SCAN"}, "the_electron's_capture_is": {"inverted": "HSE06, DD-r²SCAN, HISS and r²SCAN"}, "the_hole's_capture_is": {"inverted": "HSE06, DD-r²SCAN and HISS", "not inverted": "r²SCAN"}, "range_of_λ_among_the_hybrids_as_percent_of_its_mean": 19}, "atoms_in_HSE06": {"orbital_that_takes_the_carrier": "By Löwdin's projections at x = 0.5 and one k-point, which can make like atoms differ, it has 48% on O1 (mostly p) and 28% on Pt1 (mostly d), and 2% on the half of the atoms that is furthest from the defect.", "bonds_and_near_distances_that_change_most_Å_from_+1_to_0": ["Zr2–O1 2.387 → 2.123", "O1–Zr1 2.344 → 2.190", "O1–Pt1 1.921 → 2.044", "Zr2–O9 2.101 → 2.209", "Zr2–O7 2.194 → 2.291", "Zr1–O8 2.099 → 2.175"], "columns": "atom | place at x = 0, in Å from the defect's middle | move to x = 1, in Å | moments at x = 0 and 1, in μB | Bader charges likewise", "nearest_atoms": ["Pt1 | 0.00 0.00 0.00 | -0.01 -0.01 0.00 | 0.28 0.00 | 1.82 1.69", "O1 | -0.96 -1.38 0.93 | -0.06 -0.13 0.03 | 0.59 0.00 | -0.83 -1.19", "O2 | -1.66 1.03 -0.07 | -0.04 -0.04 0.04 | 0.02 0.00 | -1.15 -1.17", "O3 | -0.72 -0.82 -1.63 | -0.01 -0.01 0.00 | 0.00 0.00 | -1.14 -1.15", "O4 | 1.07 1.38 -0.97 | 0.01 0.02 0.01 | 0.02 0.00 | -1.23 -1.24", "O5 | 1.58 -1.17 -0.60 | 0.01 -0.02 -0.02 | 0.01 0.00 | -1.23 -1.25", "O6 | 0.77 1.15 1.58 | 0.00 0.01 0.02 | 0.00 0.00 | -1.24 -1.26", "Zr1 | -0.27 -2.31 2.98 | -0.04 0.05 -0.08 | 0.00 0.00 | 2.72 2.72", "Zr2 | -2.89 -2.76 0.67 | 0.13 0.07 0.01 | 0.00 0.00 | 2.72 2.73", "O7 | -3.96 -3.80 -0.94 | 0.02 0.01 -0.01 | 0.00 0.00 | -1.39 -1.39", "O8 | 0.35 -3.79 4.32 | -0.01 0.01 -0.02 | 0.00 0.00 | -1.38 -1.39", "O9 | -4.38 -3.86 1.66 | 0.02 0.01 0.01 | 0.00 0.00 | -1.38 -1.39"]}, "curves_in_HSE06": {"columns": "x | Q in u½Å | the cell's energy in eV above its own minimum, of Pt_Zr(+1) | of Pt_Zr(0). Brackets mark a point that the curve leaves out, as one charge's electrons are changing their state there or before it, and a dash one that wasn't obtained.", "points": ["-1.88 | -4.01 | 2.622 | 5.811", "-1.41 | -3.00 | 1.416 | 4.027", "-0.94 | -2.00 | 0.610 | 2.619", "-0.47 | -0.99 | 0.146 | 1.520", "0.00 | 0.00 | 0.000 | 0.729", "0.25 | 0.53 | 0.041 | 0.419", "0.50 | 1.07 | 0.159 | 0.192", "0.75 | 1.60 | 0.350 | 0.049", "1.00 | 2.13 | 0.596 | 0.000", "1.42 | 3.04 | (1.047) | 0.159", "1.81 | 3.86 | – | 0.631", "2.18 | 4.64 | – | 1.438", "2.52 | 5.38 | – | 2.646"]}, "host_crystal": {"primitive_cell_Å": ["5.1534 0.0000 -0.0098", "0.0000 5.2249 0.0000", "-0.8617 0.0000 5.2606"], "supercell_matrix": [[-1, -2, -1], [1, -2, 1], [-2, 1, 1]], "nearest_image_Å": 12.5, "means_over_directions_in_r²SCAN": {"optical_permittivity": 4.86, "static_permittivity": 20.1, "mean_longitudinal_optical_phonon_meV": 87}, "masses_of_one_band_and_valley_in_HSE06": {"electron": {"density_of_states": 3.1, "harmonic_mean": 1.4}, "hole": {"density_of_states": 3.3, "harmonic_mean": 2.6}}}, "notes_on_the_results": {"notes_with_values_in_HSE06_unless_they_name_another_method": ["In HISS the carrier changes its orbital on the defect between the minima. The curves keep to one orbital, so barriers beyond that change are less sure."]}, "run_times": ["HSE06 relaxation and search for lower electronic states in our DFT code, 3 runs (144 atoms): 26 to 35 s each on one H100.", "HSE06 in our DFT code: both charges' relaxations, the points of both curves, and the searches for lower electronic states (144 atoms): 197 s on one H100.", "HSE06 relaxation of the perfect supercell, and band edges in the primitive cell, in our DFT code (144 atoms): 16 s on one H200.", "HSE06 electron–phonon couplings with the band edges in our DFT code (144 atoms): 134 s on one H100.", "DD-r²SCAN in our DFT code: both charges' relaxations, the points of both curves, and the searches for lower electronic states (144 atoms): 250 s on one H100.", "DD-r²SCAN relaxation of the perfect supercell, and band edges in the primitive cell, in our DFT code (144 atoms): 15 s on one H200.", "HISS in our DFT code: both charges' relaxations, the points of both curves, and the searches for lower electronic states (144 atoms): 243 s on one H100.", "HISS relaxation of the perfect supercell, and band edges in the primitive cell, in our DFT code (144 atoms): 33 s on one H200.", "r²SCAN in our DFT code: both charges' relaxations, the points of both curves, and the searches for lower electronic states (144 atoms): 865 s on 32 vCPUs (AMD EPYC 9755).", "r²SCAN relaxation of the perfect supercell, and band edges in the primitive cell, in our DFT code (144 atoms): 18 s on 32 vCPUs (Intel Xeon)."]}